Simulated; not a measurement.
{"formula": "TiTaPt2", "space_group": "P4/mmm", "property": "Bader charges", "method": {"name": "r²SCAN, with Bader's analysis of the density", "program": "our DFT code", "known_error": "In our tests on over 100 crystals, our DFT code's and VASP's mean charges of an element differed by 0.01 e in the median, and by about 0.3 e at most, in perchlorates, where our DFT code's match a calculation with all the electrons."}, "notes": ["A Bader charge is not an oxidation state: in a salt it's usually smaller, and in an alloy it also counts how the atoms share the space.", "Our own script averages the atoms' charges, and gives any maximum of the density on a bond between two like atoms of a non-metal or metalloid to those atoms.", "Electrons between the atoms, as in an electride, count as an atom's unless the density has a maximum there.", "The values leave out spin–orbit coupling."], "caution": "The crystal's structure or ground state is in some doubt; see the notes after the results.", "structure": {"cell": {"a": 3.951, "c": 4.016}, "sites": [["Ti", "1a", 0, 0, 0], ["Ta", "1c", 0.5, 0.5, 0], ["Pt", "2e", 0, 0.5, 0.5]], "relaxed_in": "r²SCAN", "starting_structure": "a calculated one from the Alexandria database"}, "values": {"mean_charges_e": {"Ti": 1.35, "Ta": 1.14, "Pt": -1.24}, "mean_basin_volumes_Å3": {"Ti": 9.6, "Ta": 14.0, "Pt": 19.5}}, "ground_state": {"method": "r²SCAN", "program": "our DFT code", "energy_above_hull_meV_per_atom": 48, "magnetic_order": "antiferromagnetic", "kind_of_order_is_decided_in_this_method": false}, "notes_on_the_results": {"notes": ["The remaining notes are on the crystal's structure and ground state.", "The magnetic order is undecided, since the lowest states are too close to rank with confidence. Only some starts reach its moments, and DFT often gives such a metal moments that the real one lacks, so this one's may not be real."]}, "run_times": {"this_property": ["Our DFT code, r²SCAN single point with Bader charges (8 atoms, 1,728 k-points, spin-polarised): 80 s on 16 vCPUs (Intel Xeon)."]}}